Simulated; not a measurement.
{"formula": "Mg2RhPd", "space_group": "Fm-3m", "property": "vacancy", "of": {"defect": "Rh vacancy", "charge": 0}, "method": {"name": "r²SCAN supercell, relaxed in a fixed cell", "program": "dft", "known_error": "In 25 pure metals the vacancy's energy was 0.3 eV from the measured one on average and up to 1.1 eV off; no alloy or metallic compound was checked, and of magnetic compounds only two oxides, whose O vacancies were 0.3 and 0.9 eV too high."}, "notes": ["It is in a supercell of 64 atoms that repeats every 10.8 Å.", "In the compound the chemical potential of Rh is at most its element's, and wherever it is lower, the vacancy costs less by as much."], "caution": "Some of these results are doubtful; see the notes after them.", "structure": {"cell": {"a": 6.226}, "sites": [["Mg", "8c", 0.25, 0.25, 0.25], ["Rh", "4a", 0, 0, 0], ["Pd", "4b", 0.5, 0.5, 0.5]], "relaxed_in": "r²SCAN", "starting_structure": "a calculated one from the Open Quantum Materials Database"}, "values": {"formation_energy_with_its_atom_put_in_its_element_eV": 0.93, "the_same_with_no_atom_moved_eV": 0.97, "element_as": "fcc Rh (space group Fm-3m)", "change_of_net_moment_muB": 0.0}, "ground_state": {"method": "r²SCAN", "program": "dft", "energy_above_hull_meV_per_atom": 0, "magnetic_order": "none"}, "notes_on_the_results": {"notes": ["The energy with no atom moved is rough, since it adds the gain by relaxing as found on the relaxation's coarser k-points.", "Relaxing moves the nearest atoms: 8 Mg by under 0.01 Å; 6 Pd by 0.02 Å outwards.", "The final run's finer k-points lowered the vacancy's energy by 0.12 eV, which is included. A learned potential (PET-OMat) gave DFT its first guess, and found no other low minimum by pushing the atoms around this vacancy."]}, "run_times": {"this_property": ["The learned potential PET-OMat, relaxations of a supercell with a vacancy (63 atoms, 1 defect position): 25 s on 16 vCPUs (Intel Xeon).", "r²SCAN relaxation in a fixed cell, 2 runs (3×3×3 k-mesh, 4 steps): 15 s (64 atoms) and 18 s (63 atoms) on 16 vCPUs (Intel Xeon).", "r²SCAN single point, 4 runs (63 atoms): from 15 s (3×3×3 k-mesh) to 50 s (3×3×3 k-mesh, spin-polarised) on 16 vCPUs (Intel Xeon), summing to 2.2 min.", "r²SCAN single point, 2 runs (4 atoms): 6 s (432 k-points) and 11 s (3,456 k-points) on 4 vCPUs (Intel Xeon).", "Together these used 52 vCPU-minutes.", "Its runs, timed or not, include those on the perfect crystal, but not any shared ones behind its element's energy."]}}